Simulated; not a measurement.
{"material": "amorphous Si₀.₈In₀.₂O₁.₉ on In₂AsP", "family": "amorphous insulators on silicon, germanium and other cubic channels", "design": {"channel": "In2AsP", "host": "Si", "guest": "In", "share": 0.2, "nitrogen": 0}, "what": "one periodic stack of amorphous Si₀.₈In₀.₂O₁.₉ and In₂AsP(001), with two interfaces", "formula": "In60As20O126P20Si48", "method": "A stack is periodic, with two abrupt interfaces on In₂AsP(001), and has no native oxide, interlayer, hydrogen or fixed charge. Both of the channel's faces end in In. The insulator has just enough extra anions to take the electrons of the faces' cut bonds. The channel is an unstrained, ordered cell of eight atoms, and not a random alloy. The insulator was melted and quenched between the faces by the learned potential PET-MAD, with every mass set to 25 u, under restraints that keep the channel whole, its back bonds free of anions, the anions apart and the film unpolarised. Then r²SCAN relaxed it for up to about eight steps at one k-point, with the channel's inner planes held, and lined up the two sides by the potentials at their atoms. The insulator's edges are medians over 6 cells of the glass alone, which PET-MAD quenched and r²SCAN relaxed. They are from PBE0 with 1/ε∞ of exact exchange, in one snapshot of PET-MAD's zero-point and 300 K vibrations. The channel's edges are HSE06's at r²SCAN's lattice, with the valence edge raised as spin–orbit coupling raises r²SCAN's. The code is our DFT code, but for the channel's lattice and spin–orbit shift and the glass's ε∞, which are VASP's.", "check_against_measurements": {"summary": "This method failed its check, against internal photoemission from one group on 12 channels and photoemission from seven groups on silicon. Between channels, a change in the insulator's conduction edge over the channel's valence edge was 0.68 eV off (root mean square), where 0.5 was allowed and predicting no change gives 0.70. A change of insulator was 0.69 eV off for electrons, against 0.64, and 0.87 for holes, against 0.92. Without silica, both were about twice as far off as predicting no change. Against internal photoemission, the conduction edges of insulators other than silica lay 0.5 eV too low on silicon, on average, and 0.5 eV too high on germanium. Barriers for holes were 0.7 eV too high on average, and Al₂O₃'s and HfO₂'s on silicon 0.9 to 2.3 eV too high. Nine of the alloy channels weren't compared, SiGe among them. The channel's gap, which the barrier for electrons subtracts, is unchecked, as are the density, the permittivity and the bonds.", "properties": {}}, "caveats": ["The potential feels no long-range field, and it sets where the ions near the interface end up, and so the interface's dipole. Melting eight pairs again in r²SCAN moved their mean barriers by up to 0.7 eV, and the standard errors leave that out.", "A stack has a gap if r²SCAN gives it over 0.3 eV at its one k-point. The others are averaged in, and the mean is unsound if they are the majority.", "By our own rule, a cell is partly crystallised if its cations' strongest Bragg peak is over half a perfect crystal's. Glassy ones have 0.15 to 0.4 of it, and some lie between.", "The hybrid's gaps of these glasses can miss those of real films by about 2 eV either way. Silica's is 9.9 eV against a measured 8.9 (Afanas'ev and Stesmans, 2000)."], "this_stack": {"electron_barrier_ev": 1.94, "hole_barrier_ev": 4.409, "r2scan_gap_at_one_k_point_ev": 1.235}, "mean_of_all_stacks": {"electron_barrier_ev": 2.47, "hole_barrier_ev": 3.878, "percent_with_a_gap": 60.0}, "partly_crystallised": false, "strongest_bragg_peak_of_the_cations": 0.193, "mean_atom_of_the_channel_faces": {"bonds_to_insulator_anions": 2.562, "bonds_to_insulator_cations": 0.125, "bonds_along_the_face": 0.0, "share_with_under_four_bonds": 0.0}, "largest_force_left_ev_angstrom": 0.612, "quench_ps": 13.8, "structure_from_learned_potential": {"lattice_angstrom": [[12.012, 0.0, 0.0], [0.0, 12.012, 0.0], [0.0, 0.0, 35.784]], "sites_fractional": [["In", 0.0271, 0.0038, 0.4217], ["In", 0.236, 0.265, 0.4133], ["In", 0.0165, 0.4892, 0.4279], ["In", 0.2518, 0.7374, 0.4066], ["In", 0.4887, 0.9884, 0.4203], ["In", 0.785, 0.2834, 0.4261], ["In", 0.5462, 0.5231, 0.4235], ["In", 0.7531, 0.7658, 0.4244], ["P", 0.1184, 0.3873, 0.3728], ["As", 0.3782, 0.1331, 0.3787], ["P", 0.1242, 0.8742, 0.3733], ["As", 0.3954, 0.613, 0.3749], ["P", 0.6386, 0.3799, 0.3811], ["As", 0.8805, 0.1296, 0.3804], ["P", 0.6245, 0.8763, 0.3797], ["As", 0.8878, 0.6321, 0.3835], ["In", 0.0023, 0.2488, 0.3354], ["In", 0.2502, 0.0038, 0.3358], ["In", 0.001, 0.7479, 0.3352], ["In", 0.2492, 0.5031, 0.3341], ["In", 0.5107, 0.2569, 0.3374], ["In", 0.7493, 0.0065, 0.338], ["In", 0.5086, 0.7537, 0.3348], ["In", 0.7561, 0.5103, 0.3384], ["P", 0.125, 0.125, 0.2937], ["As", 0.375, 0.375, 0.2937], ["P", 0.125, 0.625, 0.2937], ["As", 0.375, 0.875, 0.2937], ["P", 0.625, 0.125, 0.2937], ["As", 0.875, 0.375, 0.2937], ["P", 0.625, 0.625, 0.2937], ["As", 0.875, 0.875, 0.2937], ["In", 0.004, 0.0, 0.2518], ["In", 0.246, 0.25, 0.2518], ["In", 0.004, 0.5, 0.2518], ["In", 0.246, 0.75, 0.2518], ["In", 0.504, 0.0, 0.2518], ["In", 0.746, 0.25, 0.2518], ["In", 0.504, 0.5, 0.2518], ["In", 0.746, 0.75, 0.2518], ["P", 0.125, 0.375, 0.2098], ["As", 0.375, 0.125, 0.2098], ["P", 0.125, 0.875, 0.2098], ["As", 0.375, 0.625, 0.2098], ["P", 0.625, 0.375, 0.2098], ["As", 0.875, 0.125, 0.2098], ["P", 0.625, 0.875, 0.2098], ["As", 0.875, 0.625, 0.2098], ["In", 0.004, 0.25, 0.1678], ["In", 0.246, 0.0, 0.1678], ["In", 0.004, 0.75, 0.1678], ["In", 0.246, 0.5, 0.1678], ["In", 0.504, 0.25, 0.1678], ["In", 0.746, 0.0, 0.1678], ["In", 0.504, 0.75, 0.1678], ["In", 0.746, 0.5, 0.1678], ["P", 0.125, 0.125, 0.1259], ["As", 0.375, 0.375, 0.1259], ["P", 0.125, 0.625, 0.1259], ["As", 0.375, 0.875, 0.1259], ["P", 0.625, 0.125, 0.1259], ["As", 0.875, 0.375, 0.1259], ["P", 0.625, 0.625, 0.1259], ["As", 0.875, 0.875, 0.1259], ["In", 0.0042, 0.9951, 0.083], ["In", 0.24, 0.2535, 0.0842], ["In", 0.0059, 0.497, 0.0816], ["In", 0.2484, 0.7466, 0.085], ["In", 0.5034, 0.0015, 0.0861], ["In", 0.7572, 0.2379, 0.0854], ["In", 0.5008, 0.5009, 0.0832], ["In", 0.7469, 0.7507, 0.086], ["P", 0.1212, 0.3627, 0.0365], ["As", 0.3709, 0.125, 0.047], ["P", 0.1233, 0.8609, 0.0415], ["As", 0.3617, 0.6204, 0.0407], ["P", 0.6255, 0.3586, 0.0507], ["As", 0.8729, 0.1095, 0.0375], ["P", 0.6209, 0.872, 0.0478], ["As", 0.8731, 0.6306, 0.0427], ["In", 0.0146, 0.2165, 0.9933], ["In", 0.2597, 0.9835, 0.0074], ["In", 0.026, 0.7169, 0.9987], ["In", 0.2442, 0.4849, 0.9934], ["In", 0.4919, 0.2521, 0.0038], ["In", 0.7046, 0.006, 0.0012], ["In", 0.5138, 0.7377, 0.0048], ["In", 0.7373, 0.4906, 0.0109], ["O", 0.2626, 0.3974, 0.67], ["O", 0.3405, 0.8981, 0.4283], ["Si", 0.5209, 0.47, 0.9682], ["Si", 0.7793, 0.8439, 0.7888], ["Si", 0.1902, 0.6451, 0.482], ["Si", 0.5098, 0.3233, 0.7333], ["Si", 0.6793, 0.1368, 0.87], ["O", 0.954, 0.8591, 0.6809], ["O", 0.1722, 0.894, 0.8746], ["Si", 0.9563, 0.6973, 0.5161], ["O", 0.6183, 0.607, 0.7734], ["O", 0.4297, 0.4224, 0.5132], ["O", 0.8563, 0.4036, 0.6686], ["O", 0.9503, 0.6864, 0.5614], ["Si", 0.223, 0.8491, 0.6004], ["O", 0.6314, 0.2339, 0.6379], ["O", 0.6684, 0.2431, 0.8418], ["O", 0.4667, 0.7497, 0.8255], ["O", 0.0501, 0.5442, 0.9804], ["O", 0.4011, 0.3321, 0.7603], ["Si", 0.7236, 0.3661, 0.8496], ["O", 0.2245, 0.0833, 0.9067], ["Si", 0.1812, 0.1883, 0.5397], ["Si", 0.4154, 0.5561, 0.5059], ["Si", 0.8406, 0.9002, 0.4846], ["O", 0.5819, 0.0442, 0.8647], ["O", 0.8042, 0.0872, 0.8694], ["O", 0.5789, 0.5601, 0.9964], ["In", 0.5792, 0.8777, 0.8514], ["O", 0.103, 0.2191, 0.5762], ["O", 0.0194, 0.4192, 0.9187], ["O", 0.6937, 0.6045, 0.4469], ["O", 0.7224, 0.8349, 0.478], ["O", 0.6435, 0.6222, 0.6784], ["In", 0.7695, 0.1296, 0.6441], ["In", 0.9328, 0.0994, 0.9036], ["O", 0.9535, 0.7447, 0.8752], ["O", 0.253, 0.7253, 0.617], ["O", 0.64, 0.1415, 0.5295], ["Si", 0.3825, 0.3382, 0.6653], ["O", 0.8283, 0.6691, 0.661], ["O", 0.193, 0.2953, 0.7329], ["In", 0.4953, 0.676, 0.6984], ["In", 0.6234, 0.9575, 0.5253], ["Si", 0.3638, 0.3155, 0.497], ["O", 0.887, 0.9165, 0.4423], ["Si", 0.3668, 0.6003, 0.9211], ["Si", 0.9485, 0.7341, 0.6686], ["O", 0.5874, 0.122, 0.9851], ["O", 0.4759, 0.3853, 0.6945], ["O", 0.1744, 0.1273, 0.9782], ["O", 0.0324, 0.614, 0.8207], ["Si", 0.6795, 0.4854, 0.7745], ["O", 0.6822, 0.4513, 0.8177], ["O", 0.0441, 0.346, 0.8084], ["O", 0.1417, 0.9602, 0.4622], ["O", 0.8253, 0.8075, 0.932], ["In", 0.5306, 0.069, 0.9321], ["O", 0.3165, 0.3377, 0.4562], ["O", 0.0818, 0.6614, 0.5071], ["Si", 0.4053, 0.1279, 0.709], ["Si", 0.7022, 0.6746, 0.64], ["O", 0.2353, 0.9003, 0.9451], ["O", 0.0342, 0.7653, 0.945], ["O", 0.898, 0.2088, 0.9471], ["O", 0.9161, 0.1726, 0.807], ["O", 0.6375, 0.7923, 0.8943], ["O", 0.6118, 0.3873, 0.7516], ["O", 0.6915, 0.5975, 0.6048], ["O", 0.4379, 0.9332, 0.9137], ["Si", 0.2886, 0.2607, 0.762], ["O", 0.7968, 0.5007, 0.7537], ["Si", 0.9597, 0.4999, 0.9497], ["O", 0.4233, 0.5739, 0.8022], ["Si", 0.5774, 0.1641, 0.4892], ["Si", 0.17, 0.3755, 0.8195], ["O", 0.2539, 0.9371, 0.6348], ["O", 0.3629, 0.6077, 0.8759], ["O", 0.8574, 0.3538, 0.8438], ["O", 0.2011, 0.9303, 0.7052], ["O", 0.4736, 0.0002, 0.551], ["O", 0.8503, 0.7446, 0.8099], ["O", 0.0215, 0.2424, 0.8734], ["Si", 0.3461, 0.9812, 0.5419], ["O", 0.3626, 0.7985, 0.6765], ["O", 0.4551, 0.588, 0.4643], ["O", 0.0169, 0.7059, 0.6314], ["O", 0.9197, 0.219, 0.627], ["O", 0.6127, 0.3703, 0.9652], ["O", 0.3555, 0.2094, 0.6774], ["Si", 0.152, 0.6158, 0.7996], ["Si", 0.1576, 0.371, 0.6973], ["O", 0.0898, 0.1781, 0.5065], ["O", 0.1119, 0.4833, 0.7161], ["O", 0.8564, 0.4279, 0.9694], ["Si", 0.3686, 0.8602, 0.9429], ["O", 0.2447, 0.2707, 0.8043], ["O", 0.4852, 0.615, 0.5389], ["O", 0.8332, 0.9649, 0.8026], ["O", 0.3172, 0.1305, 0.7469], ["O", 0.003, 0.0192, 0.7607], ["O", 0.2541, 0.0796, 0.5503], ["O", 0.0552, 0.8215, 0.8152], ["Si", 0.5072, 0.6733, 0.7858], ["O", 0.0286, 0.0198, 0.8369], ["O", 0.456, 0.2161, 0.4942], ["O", 0.8996, 0.6012, 0.928], ["O", 0.9977, 0.3888, 0.6075], ["Si", 0.9422, 0.0418, 0.8018], ["O", 0.2701, 0.2835, 0.5283], ["O", 0.8123, 0.1031, 0.6973], ["Si", 0.9805, 0.2688, 0.585], ["In", 0.8158, 0.5365, 0.7001], ["O", 0.6792, 0.9594, 0.9448], ["Si", 0.967, 0.7294, 0.8311], ["O", 0.9059, 0.2146, 0.4683], ["Si", 0.7772, 0.5348, 0.4755], ["Si", 0.6902, 0.8253, 0.9338], ["O", 0.0576, 0.3118, 0.6757], ["O", 0.6809, 0.8059, 0.6337], ["O", 0.8429, 0.441, 0.45], ["In", 0.6259, 0.5381, 0.5557], ["O", 0.1397, 0.6611, 0.7571], ["O", 0.3003, 0.8741, 0.5656], ["O", 0.4611, 0.7349, 0.7492], ["O", 0.2813, 0.5832, 0.5073], ["O", 0.1817, 0.2825, 0.9291], ["Si", 0.1608, 0.9645, 0.913], ["O", 0.179, 0.3875, 0.8646], ["O", 0.4809, 0.5339, 0.931], ["Si", 0.9559, 0.2756, 0.832], ["O", 0.1923, 0.667, 0.6854], ["O", 0.7949, 0.8378, 0.7444], ["O", 0.6516, 0.8378, 0.8019], ["O", 0.1551, 0.5985, 0.4408], ["O", 0.9323, 0.826, 0.5072], ["Si", 0.566, 0.3144, 0.6118], ["O", 0.7088, 0.4096, 0.8911], ["O", 0.3808, 0.7282, 0.9363], ["Si", 0.1109, 0.6161, 0.716], ["O", 0.8881, 0.2595, 0.5544], ["O", 0.5182, 0.1874, 0.7248], ["O", 0.4394, 0.3408, 0.6244], ["O", 0.5631, 0.0383, 0.4709], ["O", 0.4036, 0.0044, 0.6922], ["O", 0.0353, 0.9878, 0.9256], ["O", 0.3806, 0.1727, 0.9502], ["Si", 0.367, 0.6522, 0.8344], ["Si", 0.0404, 0.2398, 0.4693], ["Si", 0.9839, 0.775, 0.5934], ["O", 0.0678, 0.3695, 0.4662], ["Si", 0.9546, 0.341, 0.6479], ["O", 0.2024, 0.4899, 0.7993], ["O", 0.2613, 0.543, 0.94], ["O", 0.7281, 0.0111, 0.608], ["Si", 0.1258, 0.9223, 0.8335], ["In", 0.8048, 0.179, 0.5138], ["O", 0.7116, 0.484, 0.5102], ["Si", 0.303, 0.9225, 0.6766], ["O", 0.413, 0.4049, 0.9871], ["Si", 0.1019, 0.3358, 0.8974], ["O", 0.6738, 0.2355, 0.468], ["O", 0.3914, 0.5963, 0.6619], ["Si", 0.296, 0.6877, 0.6573], ["O", 0.6107, 0.3779, 0.5779], ["O", 0.8756, 0.8494, 0.603], ["Si", 0.2592, 0.9032, 0.4654], ["O", 0.3361, 0.9494, 0.4982], ["O", 0.2437, 0.6908, 0.8217], ["O", 0.8091, 0.0068, 0.5099], ["O", 0.402, 0.8836, 0.9866], ["Si", 0.249, 0.1681, 0.9413], ["O", 0.6531, 0.1827, 0.9124], ["O", 0.2229, 0.963, 0.806], ["O", 0.0939, 0.8519, 0.587], ["O", 0.6905, 0.8445, 0.5605], ["In", 0.7529, 0.3136, 0.9355], ["Si", 0.9293, 0.7318, 0.9195], ["O", 0.9831, 0.648, 0.7036], ["In", 0.1769, 0.9989, 0.7541], ["O", 0.2427, 0.7659, 0.4693], ["Si", 0.7425, 0.8812, 0.5996], ["In", 0.8737, 0.9622, 0.7165], ["O", 0.6396, 0.756, 0.9677], ["O", 0.0954, 0.173, 0.4336], ["O", 0.8743, 0.6198, 0.4913]]}, "structure_after_r2scan": {"lattice_angstrom": [[12.012, 0.0, 0.0], [0.0, 12.012, 0.0], [0.0, 0.0, 35.784]], "sites_fractional": [["In", 0.0278, 0.9956, 0.4217], ["In", 0.2339, 0.2606, 0.4126], ["In", 0.0163, 0.4819, 0.4268], ["In", 0.2517, 0.7344, 0.4046], ["In", 0.4885, 0.9828, 0.4196], ["In", 0.7842, 0.2768, 0.4241], ["In", 0.5446, 0.5174, 0.4231], ["In", 0.7526, 0.7615, 0.4231], ["P", 0.1168, 0.3825, 0.3718], ["As", 0.3792, 0.1306, 0.3791], ["P", 0.1237, 0.8715, 0.3723], ["As", 0.3957, 0.6089, 0.3746], ["P", 0.6373, 0.3763, 0.3803], ["As", 0.8803, 0.1225, 0.3806], ["P", 0.6242, 0.8729, 0.3789], ["As", 0.8886, 0.6291, 0.3835], ["In", 0.9984, 0.2443, 0.3352], ["In", 0.2506, 0.0038, 0.336], ["In", 0.9989, 0.7456, 0.3349], ["In", 0.2478, 0.5015, 0.3341], ["In", 0.5094, 0.2552, 0.3371], ["In", 0.7479, 0.0044, 0.3377], ["In", 0.5065, 0.7517, 0.3346], ["In", 0.7553, 0.5092, 0.3386], ["P", 0.125, 0.125, 0.2937], ["As", 0.375, 0.375, 0.2937], ["P", 0.125, 0.625, 0.2937], ["As", 0.375, 0.875, 0.2937], ["P", 0.625, 0.125, 0.2937], ["As", 0.875, 0.375, 0.2937], ["P", 0.625, 0.625, 0.2937], ["As", 0.875, 0.875, 0.2937], ["In", 0.004, 0.0, 0.2518], ["In", 0.246, 0.25, 0.2518], ["In", 0.004, 0.5, 0.2518], ["In", 0.246, 0.75, 0.2518], ["In", 0.504, 0.0, 0.2518], ["In", 0.746, 0.25, 0.2518], ["In", 0.504, 0.5, 0.2518], ["In", 0.746, 0.75, 0.2518], ["P", 0.125, 0.375, 0.2098], ["As", 0.375, 0.125, 0.2098], ["P", 0.125, 0.875, 0.2098], ["As", 0.375, 0.625, 0.2098], ["P", 0.625, 0.375, 0.2098], ["As", 0.875, 0.125, 0.2098], ["P", 0.625, 0.875, 0.2098], ["As", 0.875, 0.625, 0.2098], ["In", 0.004, 0.25, 0.1678], ["In", 0.246, 0.0, 0.1678], ["In", 0.004, 0.75, 0.1678], ["In", 0.246, 0.5, 0.1678], ["In", 0.504, 0.25, 0.1678], ["In", 0.746, 0.0, 0.1678], ["In", 0.504, 0.75, 0.1678], ["In", 0.746, 0.5, 0.1678], ["P", 0.125, 0.125, 0.1259], ["As", 0.375, 0.375, 0.1259], ["P", 0.125, 0.625, 0.1259], ["As", 0.375, 0.875, 0.1259], ["P", 0.625, 0.125, 0.1259], ["As", 0.875, 0.375, 0.1259], ["P", 0.625, 0.625, 0.1259], ["As", 0.875, 0.875, 0.1259], ["In", 0.0022, 0.9962, 0.0825], ["In", 0.2379, 0.2553, 0.0839], ["In", 0.0057, 0.4973, 0.081], ["In", 0.2475, 0.7473, 0.084], ["In", 0.503, 0.0014, 0.0855], ["In", 0.7565, 0.2388, 0.0855], ["In", 0.4964, 0.5072, 0.0836], ["In", 0.7476, 0.751, 0.085], ["P", 0.1225, 0.3651, 0.0341], ["As", 0.3714, 0.129, 0.046], ["P", 0.1203, 0.8617, 0.0399], ["As", 0.3642, 0.6252, 0.038], ["P", 0.6287, 0.3689, 0.0514], ["As", 0.8706, 0.1132, 0.0361], ["P", 0.6245, 0.8759, 0.045], ["As", 0.8745, 0.631, 0.0404], ["In", 0.0095, 0.2209, 0.9912], ["In", 0.2547, 0.9901, 0.0075], ["In", 0.0274, 0.7152, 0.9958], ["In", 0.2486, 0.4873, 0.991], ["In", 0.4971, 0.265, 0.0081], ["In", 0.7029, 0.0166, 0.9986], ["In", 0.5181, 0.745, 0.0019], ["In", 0.7391, 0.4918, 0.0078], ["O", 0.2651, 0.3791, 0.6692], ["O", 0.3396, 0.8937, 0.4268], ["Si", 0.5269, 0.4806, 0.965], ["Si", 0.7735, 0.8071, 0.7865], ["Si", 0.19, 0.638, 0.48], ["Si", 0.5151, 0.2996, 0.7303], ["Si", 0.6629, 0.1471, 0.8675], ["O", 0.951, 0.8394, 0.6806], ["O", 0.1571, 0.8868, 0.8742], ["Si", 0.9551, 0.6894, 0.5144], ["O", 0.6086, 0.5779, 0.7561], ["O", 0.427, 0.4141, 0.5127], ["O", 0.8585, 0.3839, 0.6674], ["O", 0.9515, 0.6713, 0.5595], ["Si", 0.2258, 0.8318, 0.5997], ["O", 0.6345, 0.223, 0.6346], ["O", 0.6591, 0.2508, 0.8381], ["O", 0.4155, 0.8091, 0.8345], ["O", 0.0541, 0.5426, 0.9758], ["O", 0.4064, 0.3131, 0.7571], ["Si", 0.7264, 0.3687, 0.8426], ["O", 0.206, 0.0791, 0.9033], ["Si", 0.1814, 0.1757, 0.5381], ["Si", 0.4117, 0.5478, 0.5054], ["Si", 0.8375, 0.893, 0.4842], ["O", 0.5561, 0.0652, 0.8633], ["O", 0.7845, 0.0891, 0.8661], ["O", 0.586, 0.574, 0.9922], ["In", 0.5226, 0.8973, 0.8644], ["O", 0.1041, 0.2057, 0.5749], ["O", 0.0069, 0.4206, 0.9129], ["O", 0.6937, 0.5986, 0.4449], ["O", 0.7193, 0.8291, 0.4768], ["O", 0.6438, 0.6034, 0.6735], ["In", 0.769, 0.1166, 0.6421], ["In", 0.898, 0.0791, 0.9061], ["O", 0.9466, 0.7351, 0.8729], ["O", 0.2578, 0.7092, 0.617], ["O", 0.6379, 0.1374, 0.5285], ["Si", 0.3842, 0.3188, 0.6636], ["O", 0.8291, 0.6524, 0.657], ["O", 0.1973, 0.2761, 0.7319], ["In", 0.5019, 0.6528, 0.7001], ["In", 0.6236, 0.9526, 0.5247], ["Si", 0.3627, 0.3078, 0.4956], ["O", 0.8871, 0.9087, 0.4422], ["Si", 0.3662, 0.606, 0.9181], ["Si", 0.9482, 0.7158, 0.6666], ["O", 0.58, 0.1313, 0.9838], ["O", 0.4817, 0.3643, 0.6917], ["O", 0.1666, 0.1238, 0.976], ["O", 0.0438, 0.5979, 0.8224], ["Si", 0.6798, 0.4658, 0.7678], ["O", 0.6746, 0.4564, 0.8125], ["O", 0.0475, 0.304, 0.8021], ["O", 0.1429, 0.9496, 0.4622], ["O", 0.8242, 0.8065, 0.9313], ["In", 0.5173, 0.0926, 0.9314], ["O", 0.3154, 0.3355, 0.455], ["O", 0.0817, 0.662, 0.5044], ["Si", 0.4053, 0.1081, 0.7076], ["Si", 0.703, 0.6623, 0.6365], ["O", 0.2281, 0.9022, 0.9434], ["O", 0.0343, 0.7612, 0.9413], ["O", 0.8902, 0.2052, 0.9451], ["O", 0.8965, 0.1484, 0.8041], ["O", 0.6614, 0.8319, 0.8849], ["O", 0.6216, 0.3564, 0.7483], ["O", 0.6951, 0.5902, 0.6002], ["O", 0.434, 0.942, 0.9149], ["Si", 0.2945, 0.2406, 0.7607], ["O", 0.8004, 0.4812, 0.7495], ["Si", 0.9594, 0.4985, 0.9471], ["O", 0.4754, 0.6209, 0.81], ["Si", 0.577, 0.1582, 0.4878], ["Si", 0.1663, 0.3504, 0.816], ["O", 0.251, 0.9205, 0.6341], ["O", 0.3595, 0.6178, 0.8732], ["O", 0.8523, 0.3494, 0.8268], ["O", 0.1938, 0.9256, 0.7039], ["O", 0.4734, 0.9925, 0.5507], ["O", 0.8588, 0.7181, 0.8056], ["O", 0.9941, 0.2361, 0.8701], ["Si", 0.3467, 0.9686, 0.5414], ["O", 0.3533, 0.7833, 0.6786], ["O", 0.4538, 0.5808, 0.4642], ["O", 0.0187, 0.6914, 0.6296], ["O", 0.9213, 0.2026, 0.6253], ["O", 0.6255, 0.3879, 0.9619], ["O", 0.3572, 0.1905, 0.6757], ["Si", 0.1579, 0.5947, 0.7976], ["Si", 0.1601, 0.3503, 0.6963], ["O", 0.0899, 0.1678, 0.5051], ["O", 0.1104, 0.462, 0.714], ["O", 0.8618, 0.4235, 0.9681], ["Si", 0.3611, 0.8641, 0.9431], ["O", 0.2532, 0.253, 0.803], ["O", 0.4806, 0.6068, 0.5386], ["O", 0.8069, 0.9346, 0.8013], ["O", 0.3207, 0.1115, 0.7455], ["O", 0.9811, 0.9905, 0.7609], ["O", 0.2522, 0.0653, 0.5485], ["O", 0.0583, 0.8044, 0.8134], ["Si", 0.5537, 0.6839, 0.7797], ["O", 0.9968, 0.9928, 0.8375], ["O", 0.4548, 0.2091, 0.4911], ["O", 0.8922, 0.6002, 0.9279], ["O", 0.0007, 0.3736, 0.6071], ["Si", 0.9154, 0.0157, 0.8014], ["O", 0.2705, 0.2705, 0.5267], ["O", 0.8053, 0.0799, 0.695], ["Si", 0.9821, 0.2559, 0.5837], ["In", 0.8118, 0.5207, 0.696], ["O", 0.6962, 0.9786, 0.9411], ["Si", 0.9719, 0.7109, 0.8298], ["O", 0.9057, 0.2065, 0.467], ["Si", 0.7774, 0.528, 0.473], ["Si", 0.6935, 0.8445, 0.9283], ["O", 0.0615, 0.2897, 0.6741], ["O", 0.6847, 0.7949, 0.632], ["O", 0.8426, 0.4341, 0.4474], ["In", 0.6235, 0.5294, 0.5524], ["O", 0.1299, 0.6391, 0.7556], ["O", 0.3037, 0.8608, 0.5652], ["O", 0.4856, 0.7442, 0.7463], ["O", 0.2775, 0.574, 0.5062], ["O", 0.1549, 0.2739, 0.9265], ["Si", 0.1459, 0.9601, 0.9122], ["O", 0.1633, 0.3682, 0.8607], ["O", 0.483, 0.5432, 0.9279], ["Si", 0.9445, 0.2558, 0.826], ["O", 0.188, 0.6466, 0.6839], ["O", 0.7832, 0.8102, 0.7419], ["O", 0.6472, 0.7671, 0.7981], ["O", 0.1543, 0.5913, 0.439], ["O", 0.9261, 0.8182, 0.5078], ["Si", 0.5659, 0.3032, 0.6094], ["O", 0.735, 0.4115, 0.8843], ["O", 0.3745, 0.7344, 0.9339], ["Si", 0.1065, 0.5944, 0.7143], ["O", 0.8896, 0.2502, 0.553], ["O", 0.5217, 0.1646, 0.7217], ["O", 0.4384, 0.3234, 0.6222], ["O", 0.5644, 0.0311, 0.4703], ["O", 0.4024, 0.9861, 0.6901], ["O", 0.0203, 0.9827, 0.9249], ["O", 0.364, 0.1775, 0.9436], ["Si", 0.3769, 0.6815, 0.834], ["Si", 0.0401, 0.2311, 0.4682], ["Si", 0.9859, 0.7596, 0.5915], ["O", 0.0683, 0.3606, 0.4649], ["Si", 0.9579, 0.3227, 0.647], ["O", 0.1982, 0.4654, 0.7956], ["O", 0.2641, 0.5434, 0.9372], ["O", 0.7325, 0.9994, 0.6049], ["Si", 0.1087, 0.9139, 0.8336], ["In", 0.8029, 0.1739, 0.5121], ["O", 0.7117, 0.4756, 0.5076], ["Si", 0.2981, 0.9077, 0.6763], ["O", 0.4224, 0.4111, 0.9842], ["Si", 0.0796, 0.3254, 0.8932], ["O", 0.6735, 0.2292, 0.4665], ["O", 0.3928, 0.5825, 0.6637], ["Si", 0.2957, 0.6726, 0.6582], ["O", 0.6086, 0.3707, 0.576], ["O", 0.878, 0.8352, 0.6005], ["Si", 0.2612, 0.8939, 0.4646], ["O", 0.3399, 0.936, 0.4976], ["O", 0.2584, 0.6704, 0.8123], ["O", 0.8058, 0.0007, 0.5092], ["O", 0.3948, 0.8895, 0.986], ["Si", 0.2325, 0.1647, 0.9376], ["O", 0.644, 0.1979, 0.9098], ["O", 0.1984, 0.9728, 0.8066], ["O", 0.0976, 0.8335, 0.5849], ["O", 0.6891, 0.834, 0.5588], ["In", 0.7573, 0.3204, 0.9317], ["Si", 0.9256, 0.7283, 0.9178], ["O", 0.9797, 0.626, 0.7007], ["In", 0.1585, 0.9799, 0.7535], ["O", 0.2475, 0.7562, 0.4671], ["Si", 0.745, 0.8685, 0.5975], ["In", 0.8613, 0.9384, 0.7153], ["O", 0.6119, 0.7809, 0.956], ["O", 0.0954, 0.1648, 0.4323], ["O", 0.8763, 0.6117, 0.4886]]}, "definitions": "The barrier for holes is the channel's valence edge less the insulator's, and that for electrons is the insulator's conduction edge less the channel's. By our own rule, the glass's valence edge passes over one filled level for every 20 anions, which in oxides usually puts it 0.2 to 0.7 eV under the highest, and with nitrogen can put it further. Its conduction edge passes over up to as many empty levels that are spread over fewer than ten atoms.", "run_times": ["r²SCAN and HSE06 on the channel's crystal in our DFT code (8 atoms): 118 s on 16 vCPUs (AMD EPYC).", "melt, quench and vibrations of the glass with PET-MAD, 6 runs (116 atoms): 4,463 to 4,695 s each on 4 vCPUs (AMD EPYC).", "r²SCAN relaxation of the glass in our DFT code, 6 runs (116 atoms): 132 to 743 s each on 16 vCPUs (AMD EPYC, Intel Xeon).", "levels of the glass in our DFT code, once with HSE06 and twice with dielectric-dependent PBE0, 6 runs (116 atoms): 223 to 407 s each on 16 vCPUs (AMD EPYC).", "melt and quench of the insulator on the channel with PET-MAD, 10 runs (274 atoms): 714 to 2,094 s each on 16 vCPUs (AMD EPYC, Intel Xeon).", "r²SCAN relaxation of the stack in our DFT code, 10 runs (274 atoms): 287 to 1,217 s each on 16 vCPUs (AMD EPYC, Intel Xeon)."]}